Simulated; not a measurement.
{"formula": "BaGa4O7", "space_group": "Pmn2_1", "property": "band gap under pressure", "method": {"name": "r²SCAN, from cells of slightly less and more volume with the shape and atoms relaxed, at 0 K", "program": "dft", "known_error": "In our tests of r²SCAN on nine mostly stiff crystals without moments, the gap's dE/d ln V was on average 1.0 eV from the measured one and its dE/dP 7 meV per GPa, though a soft crystal's error per GPa can be many times that."}, "notes": ["The remaining notes are on the crystal's structure and ground state.", "The gap in r²SCAN is typically 20 to 30% too narrow, by our tests."], "caution": "Some of these results are doubtful; see the notes after them.", "values": {"gap_slope_with_pressure_meV_per_GPa": 10.6, "gap_slope_with_log_volume_eV": -0.44, "least_direct_gap_slope_with_log_volume_eV": -0.44, "hydrostatic_bulk_modulus_GPa": 41.7}, "structure": {"cell": {"a": 13.109, "b": 5.237, "c": 4.985}, "sites": [["Ba", "2a", 0, 0.1772, 0], ["Ga", "4b", 0.1172, 0.6782, 0.4955], ["Ga", "4b", 0.249, 0.1871, 0.4841], ["O", "2a", 0, 0.8244, 0.3799], ["O", "4b", 0.1265, 0.7232, 0.8597], ["O", "4b", 0.1282, 0.3399, 0.4109], ["O", "4b", 0.2319, 0.8505, 0.3551]], "relaxed_in": "r²SCAN", "starting_structure": "a calculated one from the Alexandria database"}, "ground_state": {"method": "r²SCAN", "program": "dft", "energy_above_hull_meV_per_atom": 37, "band_gap_eV": 3.49, "magnetic_order": "none"}, "notes_on_the_results": {"notes": ["With 2% less and more volume (steps of 0.02 in ln V), and the shape and atoms relaxed, the pressure changes by +0.90 and −0.77 GPa, which is a bulk modulus of 41.7 GPa. Each 1% of volume changes a by 0.31%, b by 0.30% and c by 0.39%.", "The r²SCAN gap changes by +12 meV when squeezed and by −6 meV when stretched, so dE/d ln V is −0.44 eV and dE/dP is 10.6 meV per GPa. The two sides differ, so that slope is rough.", "The gap stays direct, so the least direct gap has nearly the same slope.", "A slope of under 1 eV in the volume is within the method's error, so even its sign is unsure.", "The remaining notes are on the crystal's structure and ground state.", "The crystal lies 37 meV per atom above another structure of this formula, one built by analogy with a form of BaFe₄O₇, in space group P6_3/m."]}, "run_times": {"this_property": ["r²SCAN relaxation in a fixed cell, 8 runs (24 atoms, 100 k-points): from 24 s (2 steps) to 61 s (5 steps) on 16 vCPUs (AMD EPYC), summing to 5.4 min.", "r²SCAN single point with band energies, 3 runs (24 atoms, 32 k-points, bands at 33 k-points): 13 to 20 s each on 16 vCPUs (AMD EPYC), summing to 47 s.", "Together these used 98 vCPU-minutes."]}}